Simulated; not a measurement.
{"formula": "KCuIF", "space_group": "P3m1", "property": "refractive index and optical absorption", "method": {"name": "r²SCAN+rVV10 by independent particles, moved to HSE06's gap, without excitons, local fields, phonons or spin–orbit coupling", "program": "dft", "known_error": "In our tests on 54 crystals with direct gaps over 1.2 eV, it missed the refractive index measured below the gap by 3% on average, while Abbe numbers were about a quarter too high, and absorption near the edge was often only half the measured."}, "notes": ["If p, d or f levels of I form a band edge, spin–orbit coupling mixes them, which can shrink the spread between polarisations.", "The onsets share the error of HSE06's gap. In our tests on 80 compounds of Cu or Ag, HSE06 missed the measured gap by 0.35 eV on average, and was usually too narrow.", "The remaining notes are on the crystal's structure and ground state.", "r²SCAN binds monovalent Cu in halides too weakly against divalent Cu and the metal, by 0.3 to 0.5 eV for each Cu atom in our tests against measurement. So it makes the real CuCl, CuBr and CuI unstable, and halides with less Cu too stable.", "r²SCAN+rVV10 puts Cu's and Ag's filled d levels too high, so such a compound's gap is typically 1 to 2 eV too narrow, and can close."], "caution": "Some of these results are doubtful; see the notes after them.", "structure": {"cell": {"a": 4.296, "c": 5.965}, "sites": [["K", "1a", 0, 0, 0], ["Cu", "1b", "1/3", "2/3", 0.4239], ["I", "1c", "2/3", "1/3", 0.5476], ["F", "1b", "1/3", "2/3", 0.0875]], "relaxed_in": "r²SCAN+rVV10", "starting_structure": "a calculated one from the Alexandria database"}, "values": {"refractive_index_at_long_wavelengths": 1.9, "electronic_permittivity": 3.62, "refractive_index_at_589_nm": 1.97, "refractive_index_at_589_nm_by_polarisation": {"across c": 2.07, "along c": 1.77}, "birefringence_at_long_wavelengths": 0.247, "birefringence_at_589_nm": 0.299, "abbe_number": 17, "onset_of_direct_absorption_at_1_per_μm_eV": 3.15, "onset_above_band_gap_eV": 0.02, "onset_of_direct_absorption_at_10_per_μm_eV": 4.76, "direct_absorption_at_589_nm_per_μm": 0, "efficiency_of_an_ideal_solar_cell_0.5_μm_thick_by_direct_absorption_percent": 3.0}, "ground_state": {"method": "r²SCAN+rVV10", "program": "dft", "energy_above_hull_meV_per_atom": 73, "magnetic_order": "none"}, "notes_on_the_results": {"notes": ["Every transition is moved up by 1.12 eV, which makes the least direct gap 3.13 eV, as in HSE06. That is also its band gap.", "The transition across r²SCAN+rVV10's least direct gap, at Γ, is allowed: its Kane energy 2|p|²/m is 2.91 eV, as a mean over polarisations (4.4 across c and 0.00 along c). That is summed over the 2 transitions within about 0.03 eV of the lowest.", "Some polarisation reaches 1 per μm at 3.14 eV, and at 3.99 eV all of them do, a spread of 0.85 eV. By axis, it is first reached at 3.14 eV across c and 3.99 eV along c.", "Up to 10 eV, the mean ε₂, smoothed by 0.1 eV, has peaks of 3.8 at 5.2 eV, 3.4 at 6.6 eV and 6.8 at 8.4 eV.", "Sunlight (AM1.5G) offers 1.2 mA/cm² above the band gap of 3.13 eV, of which a film 500 nm thick on a mirror, with no reflection at its front, absorbs 1.2. With only the radiative loss of a perfect absorber with that gap, a film's efficiency would be 3.0%.", "Spin–orbit coupling, which is left out, narrows the least direct gap by 0.16 eV, and may move the onsets by as much."]}, "run_times": {"this_property": ["HSE06 single point (4 atoms, 108 k-points): 12 s on 16 vCPUs (Intel Xeon).", "r²SCAN+rVV10 single point with independent-particle optics (4 atoms, 240 k-points, 45 bands, k·p interpolation between the k-points): 21 s on 4 vCPUs (Intel Xeon).", "r²SCAN+rVV10 single point with independent-particle optics (4 atoms, 240 k-points, 1 k-point for the optics, 8 empty bands): 16 s on 4 vCPUs (Intel Xeon).", "Together these used 5.7 vCPU-minutes."]}}